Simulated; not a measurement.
{"formula": "NaInO2", "space_group": "R-3m", "property": "relaxed structure and ground state", "method": {"name": "optB88-vdW", "program": "VASP 6.6.1", "in_general": "The crystal is relaxed with density functional theory in VASP, a plane-wave PAW code, using optB88-vdW, a nonlocal van der Waals functional, with spin. DFT starts from a learned potential's guess (PET-MAD or PET-OMat) where that lies near the starting structure, and from the starting structure too where the guess goes far. A few collinear magnetic orders are tried wherever a moment survives, and the relaxation keeps the starting symmetry unless such an order lowers it. All this is at 0 K, for perfectly ordered crystals, without zero-point energy, spin–orbit coupling or a Hubbard U. VASP gives the energies, forces and stresses, and our own optimiser moves the atoms and the cell, with the stress corrected for the finite cutoff."}, "structure": {"cell": {"a": 3.268, "c": 16.381}, "sites": [["Na", "3a", 0, 0, 0], ["In", "3b", 0, 0, 0.5], ["O", "6c", 0, 0, 0.2389]], "relaxed_in": "optB88-vdW", "starting_structure": "a calculated one from the Materials Project", "before_relaxation": {"space_group": "R-3m", "cell": {"a": 3.246, "c": 16.278}, "sites": [["Na", "3a", 0, 0, 0], ["In", "3b", 0, 0, 0.5], ["O", "6c", 0, 0, 0.2384]]}}, "values": {"volume_Å3_per_atom": 12.63, "density_g_per_cm3": 5.58, "formation_energy_eV_per_atom": -1.849, "band_gap_eV": 2.02, "least_direct_gap_eV": 2.1, "magnetic_order": "none"}, "notes_on_the_results": {"notes": ["Relaxed NaInO₂: space group R-3m, 4 atoms in the primitive cell, 12.63 Å³ per atom, 5.58 g/cm³", "Neighbours: Na has 6 O at 2.44 Å [NaO₆ octahedron, angles 84 to 96°]. In has 6 O at 2.23 Å [InO₆ octahedron, angles 86 to 94°]. O has 3 In at 2.23 Å and 3 Na at 2.44 Å. The shortest Na–Na distance is 3.27 Å, In–In 3.27 Å and Na–In 3.32 Å.", "Formation energy: −1.849 eV per atom, from bcc Na (space group Im-3m), tetragonal In (space group I4/mmm) and O₂ molecules.", "Magnetism: no moments survive from a start with parallel spins.", "Band gap (optB88-vdW): 2.02 eV, indirect, from the zone-boundary point k = (0, 0, 1.5) to Γ. The least direct gap is 2.10 eV, at Γ. Here k is in the reciprocal axes of the conventional cell."]}, "run_times": {"this_calculation": ["VASP, optB88-vdW single point, 2 runs (4 atoms): 19 s (400 k-points) and 23 s (108 k-points, spin-polarised, light settings) on 16 vCPUs.", "The learned potential PET-OMat, finite-difference Hessian to precondition DFT's relaxation (4 atoms): 11 s on 4 vCPUs (Intel Xeon).", "VASP, optB88-vdW relaxation (4 atoms, 108 k-points, 3 steps): 38 s on 16 vCPUs (Intel Xeon).", "VASP, optB88-vdW single point with band energies (4 atoms, 196 k-points, bands at 168 k-points): 33 s on 16 vCPUs (AMD EPYC).", "Together these used 31 vCPU-minutes."]}}